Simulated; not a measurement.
{"formula": "RbSrMgBr5", "space_group": "C2/c", "property": "electric field gradients and quadrupole couplings", "method": {"name": "r²SCAN+rVV10", "program": "dft", "known_error": "In our tests on 74 crystals, 83 quadrupole couplings of various elements lay typically 10% from the measured ones, and within 25% four times in five, though small ones can be far off."}, "notes": ["The gradients are for atoms at rest. Vzz is the tensor's principal value of largest size. A coupling is the size of eQVzz/h, for the isotope's tabulated quadrupole moment Q (Stone, IAEA, INDC(NDS)-0833, 2021). A site's number counts its element's sites in the structure's order.", "The remaining notes are on the crystal's structure and ground state.", "The gap of a halide in r²SCAN+rVV10 is typically 25 to 35% too narrow, by our tests."], "caution": "Some of these results are doubtful; see the notes after them.", "values": {"sites": {"Rb": {"Vzz_1e21_V_per_m2": 4.15, "asymmetry": 0.33, "isotope": "87Rb", "quadrupole_coupling_size_MHz": 13.4, "highest_NQR_line_MHz": 6.82}, "Sr": {"Vzz_1e21_V_per_m2": -5.71, "asymmetry": 0.12, "isotope": "87Sr", "quadrupole_coupling_size_MHz": 42.1, "highest_NQR_line_MHz": 7.02}, "Mg": {"Vzz_1e21_V_per_m2": 0.46, "asymmetry": 0.88, "isotope": "25Mg", "quadrupole_coupling_size_MHz": 2.19, "highest_NQR_line_MHz": 0.592}, "Br1": {"Vzz_1e21_V_per_m2": -4.32, "asymmetry": 0.62, "Vzz_axis": "at 84° to its shortest bond (to Sr)", "isotope": "79Br", "quadrupole_coupling_size_MHz": 32.2, "highest_NQR_line_MHz": 17.1}, "Br2": {"Vzz_1e21_V_per_m2": 12.5, "asymmetry": 0.3, "Vzz_axis": "towards a neighbouring Mg", "isotope": "79Br", "quadrupole_coupling_size_MHz": 92.9, "highest_NQR_line_MHz": 47.2}, "Br3": {"Vzz_1e21_V_per_m2": 12.2, "asymmetry": 0.18, "Vzz_axis": "towards a neighbouring Mg", "isotope": "79Br", "quadrupole_coupling_size_MHz": 91.0, "highest_NQR_line_MHz": 45.8}}}, "structure": {"cell": {"a": 9.553, "b": 13.034, "c": 10.387, "beta": 112.65}, "sites": [["Rb", "4e", 0, 0.3551, 0.25], ["Sr", "4a", 0, 0, 0], ["Mg", "4e", 0, 0.6841, 0.25], ["Br", "4e", 0, 0.1017, 0.25], ["Br", "8f", 0.1279, 0.209, 0.6287], ["Br", "8f", 0.1722, 0.4288, 0.9427]], "relaxed_in": "r²SCAN+rVV10", "starting_structure": "a calculated one from the Alexandria database"}, "ground_state": {"method": "r²SCAN+rVV10", "program": "dft", "energy_above_hull_meV_per_atom": 76, "magnetic_order": "none"}, "notes_on_the_results": {"notes": ["By Löwdin's projections, Br1's p orbital along the axis of Vzz holds 1.87 electrons, and the two across it 1.83 each on average; Br2's p orbital along the axis of Vzz holds 1.83 electrons, and the two across it 1.92 each on average; Br3's p orbital along the axis of Vzz holds 1.83 electrons, and the two across it 1.92 each on average. These counts move charge from anions to cations, so they compare only between sites with like neighbours, and to about 0.03 electron. In our tests an imbalance of under 0.2 electron followed the gradient poorly.", "Where the asymmetry is near 1, Vzz's sign and axis say little."]}, "run_times": {"this_property": ["r²SCAN+rVV10 single point with electric field gradients (16 atoms, 84 k-points): 15 s on 16 vCPUs (Intel Xeon).", "r²SCAN+rVV10 single point (16 atoms, 84 k-points): 20 s on 16 vCPUs (Intel Xeon).", "Together these used 9.3 vCPU-minutes."]}}